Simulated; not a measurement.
{"formula": "NiPdZn2", "space_group": "Fm-3m", "property": "plasma frequency and Fermi velocity", "method": {"name": "r²SCAN", "program": "The DFT code and BoltzTraP2 26.3.1", "known_error": "In our tests on 28 metals, its plasma frequencies missed the measured ones by 13% in the median and were mostly too high, most of all in the magnets Fe and FeSn, at 1.7 and 2.6 times the measured."}, "notes": ["BoltzTraP2 interpolated the bands from 145 irreducible k-points. The sums over the Fermi surface are at 300 K, without spin–orbit coupling. The plasma frequency is Drude's, unscreened. All electrons are taken to have one mean free path λ, which isn't calculated. Correlations that make electrons heavier are left out."], "values": {"plasma_frequency_eV": 6.58, "rms_fermi_velocity_1e5_m_per_s": 6.35, "resistivity_times_mean_free_path_1e-16_ohm_m2": 8.06}, "structure": {"cell": {"a": 5.899}, "sites": [["Ni", "4a", 0, 0, 0], ["Pd", "4b", 0.5, 0.5, 0.5], ["Zn", "8c", 0.25, 0.25, 0.25]], "relaxed_in": "r²SCAN", "starting_structure": "a calculated one from the Alexandria database"}, "ground_state": {"method": "r²SCAN", "program": "dft", "energy_above_hull_meV_per_atom": 55, "magnetic_order": "none"}, "notes_on_the_results": {"notes": ["On their own k-mesh, these sums have 0.53 states per eV and atom at the Fermi level."]}, "run_times": {"this_property": ["r²SCAN single point with band energies, 3 runs (4 atoms, 1,024 k-points): from 6 s (bands at 56 k-points) to 10 s (bands at 320 k-points) on 4 vCPUs (Intel Xeon), summing to 26 s.", "BoltzTraP2, band interpolation and Boltzmann transport, 2 runs (4 atoms, 3 bands): 12 s (56 irreducible k-points) and 13 s (145 irreducible k-points) on 4 vCPUs (AMD EPYC).", "Together these used 3.4 vCPU-minutes."]}}